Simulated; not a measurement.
{"material": "amorphous SiO₂/largely crystalline HfO₂ with an oxide layer of 75% Sr and 25% Nb", "family": "dipole layers between amorphous silica and largely crystalline hafnia", "design": {"dopant": "Nb", "codopant": "Sr", "share": 75}, "added_cations_1e14_per_cm2": {"Nb": 1.81, "Sr": 5.44}, "method": "Learned potentials made this structure. NEP89 quenched the two films, and PET-MAD relaxed them, and then, with every mass set to 25 u, melted the middle of the stack at 5000 K, held it at 3200 K for 4.5 ps, cooled it to 1400 K in 9 ps and then to 100 K, and relaxed it. r²SCAN at 500 eV (PAW, Γ point, dipole correction) then relaxed it for up to 12 steps, towards 0.12 eV/Å. Atoms tagged 0 stayed where the potentials put them, and those tagged 2 moved as one body. The undoped stacks' and crystalline oxides' values were calculated beforehand in the DFT code, with the same PAW files. A threshold shift is the vacuum step of a blank, which is the same stack with a layer of HfO₂, less this stack's.", "check_against_measurements": "This method missed its check: for six elements, differences between mean shifts were 0.32 V off, where 0.25 was allowed and predicting no change gives 0.44. That supports a large change's direction, and not its size. The other quantities are unchecked. No measured shift was compared for Nb. Measured with Sr alone, in other stacks: the most negative of five caps of unknown dose (Kirsch et al., Applied Physics Letters, 2008), whose shifts were 0.25 to 0.6 V in size (Sivasubramani et al., VLSI Symposium 2007).", "limits": "There is no silicon channel, gate metal or fixed charge, and the layer was put at the interface by hand. The potentials have no explicit long-range electrostatics. PET-MAD's energies favour large dipoles more than r²SCAN's do, so it probably exaggerates differences between layers. The slab's free faces can set its gap. The melt's height is fixed by an assumed volume for each oxide, which the added thickness mostly repeats.", "note": "This is one small glass. Its step scatters from glass to glass by 0.6 to 1.2 V, depending on the layer, so only the mean of many is a prediction. A state's shares are as the DFT code divides it among the atoms, and another division would give other shares.", "zero_of_the_shifts": "The blank only adds HfO₂ to HfO₂, which should shift nothing, yet its vacuum step lies 0.26 ± 0.05 V from that of the stack with no layer, for an unknown cause. So the zero of these shifts is unsure by about that much, and those from the blank were mostly more negative than the measured ones.", "threshold_shift_of_all_cells_V": {"mean": -0.974, "standard_error": 0.083, "cells": 128, "mean_from_the_stack_with_no_layer": -0.709}, "r2SCAN": {"vacuum_step_hafnia_less_silica_eV": -1.278, "slab_gap_eV": 3.993, "highest_filled_state_shares": {"O": 0.95, "Si": 0.02, "Hf": 0.0, "Sr": 0.02, "Nb": 0.0}, "lowest_empty_state_shares": {"O": 0.38, "Si": 0.0, "Hf": 0.61, "Sr": 0.0, "Nb": 0.0}, "threshold_shift_V": -0.34, "largest_force_left_eV_per_angstrom": 0.066, "dopants": {"Nb": {"effective_coordination_number": 4.39, "oxygen_bond_angstrom": 1.906, "share_of_its_oxygens_on_Si": 0.0, "share_of_its_oxygens_on_Hf": 0.7}, "Sr": {"effective_coordination_number": 5.33, "oxygen_bond_angstrom": 2.5, "share_of_its_oxygens_on_Si": 0.43, "share_of_its_oxygens_on_Hf": 0.57}}, "Si_O_Si_bridges": 44, "oxygens_on_one_Si": 8, "O_O_bonds": 0}, "structure_from_the_learned_potentials": {"cell_angstrom": [10.5, 10.5, 29.0], "elements": "O O O O Si O Si O O O O O Si O O Si Si Si O Si Si O O O Si O Si O O Si O O O Si O O O O O Si Si O O Si O O O O O Si Si O O O O O O Si Si O Si O O O Si Si O O Si O O Si O O Hf Hf O O O O O O O O O Hf Hf O Hf O Hf Hf Hf Hf O O Hf O Hf O O O O O O O O Hf Hf O Hf Hf Hf O O O Hf O O O O O O Hf O Hf O O O O O O Hf Hf O O O Hf O O O O Hf Hf Sr Sr Nb O O Sr O O O Sr O O Sr Nb O Sr O O O", "tags": "1011000011011110101110010000111011011111000100010111010000001110010100101121121211222112121112222122121112122222112222212112111112122121111222121111111111111111111", "positions_angstrom": [[3.792, 8.452, 10.329], [8.443, 6.073, 7.749], [6.276, 4.316, 11.977], [5.05, 10.232, 11.794], [9.724, 2.888, 8.23], [2.887, 0.908, 7.935], [4.263, 3.494, 6.902], [10.034, 6.24, 5.739], [0.734, 9.283, 10.042], [0.826, 1.28, 15.274], [4.219, 4.968, 6.236], [10.177, 6.405, 10.262], [3.561, 1.791, 9.143], [4.865, 6.097, 10.498], [1.182, 6.03, 12.63], [7.697, 0.242, 5.76], [2.417, 3.185, 11.339], [8.454, 5.959, 6.116], [7.351, 0.986, 11.164], [1.023, 5.79, 11.021], [4.804, 4.952, 11.678], [3.634, 6.554, 8.097], [2.22, 6.694, 5.933], [2.282, 2.996, 12.934], [1.938, 1.7, 6.848], [7.77, 4.581, 5.526], [6.352, 8.117, 6.02], [4.83, 7.526, 5.875], [7.992, 5.242, 10.373], [5.962, 0.323, 10.588], [8.706, 3.039, 11.745], [3.028, 2.708, 6.146], [8.902, 8.806, 8.955], [9.113, 5.627, 9.24], [8.655, 2.882, 7.043], [9.106, 1.909, 9.36], [3.537, 8.646, 13.188], [3.905, 3.769, 11.062], [2.417, 1.95, 10.283], [8.834, 1.638, 10.913], [7.491, 9.409, 8.403], [9.236, 10.458, 5.316], [0.541, 7.594, 7.834], [0.746, 10.027, 11.501], [6.641, 9.567, 5.288], [3.904, 3.24, 8.495], [10.012, 4.357, 8.865], [6.583, 9.629, 9.707], [6.643, 8.289, 7.602], [3.679, 6.916, 9.725], [7.865, 4.469, 11.819], [2.349, 10.335, 11.685], [7.672, 0.173, 7.394], [9.636, 7.128, 14.322], [0.144, 10.117, 7.601], [0.609, 8.67, 5.433], [5.844, 3.1, 6.732], [0.024, 8.908, 8.682], [0.727, 7.261, 6.233], [7.322, 1.73, 5.208], [8.408, 6.14, 14.494], [1.198, 4.173, 10.868], [2.237, 6.459, 10.234], [1.306, 0.767, 5.676], [0.179, 10.134, 5.971], [3.648, 9.311, 11.742], [0.671, 2.4, 7.649], [8.515, 4.975, 13.228], [3.73, 6.478, 6.5], [7.495, 7.1, 5.474], [4.984, 1.21, 9.667], [7.357, 3.101, 6.114], [7.303, 1.796, 19.823], [3.01, 9.008, 16.253], [7.312, 7.169, 23.364], [0.866, 3.502, 19.662], [2.859, 6.108, 15.296], [8.46, 1.92, 23.792], [1.69, 1.126, 17.885], [8.786, 3.671, 21.979], [8.182, 1.892, 16.332], [10.084, 8.896, 20.118], [3.21, 5.416, 23.79], [0.812, 3.667, 21.786], [0.773, 8.919, 23.745], [0.867, 0.298, 19.615], [8.646, 1.883, 18.316], [8.461, 8.918, 23.792], [6.184, 3.556, 19.658], [6.061, 3.672, 21.779], [3.533, 8.759, 18.107], [3.515, 2.021, 18.534], [0.924, 7.33, 19.589], [7.312, 3.67, 23.366], [3.216, 8.923, 23.788], [6.02, 8.921, 23.733], [4.652, 8.922, 22.259], [10.268, 3.343, 17.8], [9.904, 8.92, 22.27], [3.215, 1.92, 23.788], [5.764, 10.168, 15.332], [3.531, 3.67, 21.971], [9.802, 0.152, 18.281], [8.356, 8.973, 16.358], [2.017, 9.193, 19.435], [3.536, 7.17, 21.979], [5.113, 7.489, 17.81], [4.651, 1.922, 22.258], [7.315, 0.168, 23.365], [0.771, 1.921, 23.747], [9.903, 1.921, 22.271], [2.065, 3.668, 23.369], [6.044, 0.125, 19.6], [7.768, 6.751, 18.573], [8.784, 7.173, 21.974], [6.015, 5.42, 23.736], [2.065, 7.17, 23.37], [6.062, 7.168, 21.777], [0.814, 7.172, 21.785], [5.276, 5.419, 20.038], [3.535, 0.172, 21.972], [2.568, 6.915, 18.635], [4.801, 8.87, 20.109], [2.07, 0.169, 23.37], [2.154, 1.912, 20.145], [6.072, 7.271, 19.586], [2.302, 3.787, 18.349], [10.027, 1.99, 20.094], [4.844, 1.911, 20.18], [0.767, 5.424, 23.737], [5.057, 3.323, 18.087], [8.458, 5.422, 23.788], [4.649, 5.419, 22.261], [2.261, 4.907, 13.898], [6.019, 1.922, 23.732], [10.19, 7.276, 17.972], [10.462, 5.392, 19.898], [9.071, 5.427, 17.837], [7.306, 8.954, 19.79], [8.788, 0.17, 21.979], [0.814, 0.169, 21.79], [6.063, 0.169, 21.779], [8.74, 8.868, 18.364], [9.899, 5.423, 22.264], [4.884, 7.599, 14.888], [3.831, 5.313, 17.401], [7.486, 0.07, 15.824], [8.538, 5.322, 15.931], [0.254, 9.113, 12.682], [8.432, 8.755, 12.988], [4.109, 5.404, 13.051], [8.293, 0.33, 14.173], [3.207, 2.449, 16.272], [3.486, 0.447, 14.822], [10.117, 0.796, 11.474], [0.941, 4.001, 15.23], [9.407, 2.549, 14.263], [1.343, 2.548, 16.441], [7.049, 6.938, 14.179], [1.262, 8.055, 14.638], [7.905, 3.986, 18.663], [7.285, 0.159, 17.949], [4.442, 0.185, 18.256]]}, "structure_after_r2SCAN": {"cell_angstrom": [10.5, 10.5, 29.0], "elements": "O O O O Si O Si O O O O O Si O O Si Si Si O Si Si O O O Si O Si O O Si O O O Si O O O O O Si Si O O Si O O O O O Si Si O O O O O O Si Si O Si O O O Si Si O O Si O O Si O O Hf Hf O O O O O O O O O Hf Hf O Hf O Hf Hf Hf Hf O O Hf O Hf O O O O O O O O Hf Hf O Hf Hf Hf O O O Hf O O O O O O Hf O Hf O O O O O O Hf Hf O O O Hf O O O O Hf Hf Sr Sr Nb O O Sr O O O Sr O O Sr Nb O Sr O O O", "tags": "1011000011011110101110010000111011011111000100010111010000001110010100101121121211222112121112222122121112122222112222212112111112122121111222121111111111111111111", "positions_angstrom": [[3.629, 8.5, 10.198], [8.443, 6.073, 7.749], [6.145, 4.286, 11.867], [4.963, 10.164, 11.73], [9.724, 2.888, 8.23], [2.887, 0.908, 7.935], [4.263, 3.494, 6.902], [10.034, 6.24, 5.739], [0.704, 9.282, 10.057], [0.132, 1.535, 15.012], [4.219, 4.968, 6.236], [10.093, 6.393, 10.26], [3.535, 1.802, 9.14], [4.774, 6.174, 10.536], [1.083, 6.09, 12.592], [7.697, 0.242, 5.76], [2.343, 3.161, 11.32], [8.454, 5.959, 6.116], [7.286, 0.994, 11.135], [0.942, 5.784, 11.002], [4.684, 4.972, 11.648], [3.634, 6.554, 8.097], [2.22, 6.694, 5.933], [2.283, 2.886, 12.909], [1.938, 1.7, 6.848], [7.77, 4.581, 5.526], [6.352, 8.117, 6.02], [4.83, 7.526, 5.875], [7.861, 5.232, 10.216], [5.908, 0.3, 10.574], [8.575, 3.101, 11.684], [3.028, 2.708, 6.146], [8.9, 8.806, 8.942], [9.08, 5.616, 9.207], [8.655, 2.882, 7.043], [9.049, 1.936, 9.342], [3.34, 8.501, 13.001], [3.775, 3.824, 10.978], [2.355, 1.952, 10.24], [8.756, 1.682, 10.895], [7.491, 9.409, 8.403], [9.236, 10.458, 5.316], [0.541, 7.594, 7.834], [0.647, 10.078, 11.487], [6.641, 9.567, 5.288], [3.904, 3.24, 8.495], [10.012, 4.357, 8.865], [6.559, 9.63, 9.688], [6.643, 8.289, 7.602], [3.591, 6.93, 9.703], [7.713, 4.519, 11.664], [2.258, 10.386, 11.704], [7.672, 0.173, 7.394], [9.3, 7.278, 14.29], [0.144, 10.117, 7.601], [0.609, 8.67, 5.433], [5.844, 3.1, 6.732], [0.024, 8.908, 8.682], [0.727, 7.261, 6.233], [7.322, 1.73, 5.208], [8.063, 6.292, 14.273], [1.095, 4.153, 10.951], [2.156, 6.398, 10.172], [1.306, 0.767, 5.676], [0.179, 10.134, 5.971], [3.53, 9.291, 11.649], [0.671, 2.4, 7.649], [8.322, 5.158, 13.022], [3.73, 6.478, 6.5], [7.495, 7.1, 5.474], [4.946, 1.219, 9.675], [7.357, 3.101, 6.114], [6.669, 1.967, 19.551], [2.46, 9.198, 15.971], [6.642, 7.345, 23.039], [0.247, 3.653, 19.345], [2.638, 6.132, 15.153], [7.789, 2.095, 23.467], [1.092, 1.265, 17.583], [8.116, 3.846, 21.654], [7.365, 2.186, 16.142], [9.426, 9.092, 19.788], [2.539, 5.591, 23.465], [0.142, 3.842, 21.462], [0.102, 9.094, 23.42], [0.213, 0.466, 19.28], [8.0, 2.067, 18.049], [7.791, 9.093, 23.468], [5.568, 3.724, 19.36], [5.39, 3.847, 21.455], [2.909, 8.942, 17.817], [2.912, 2.16, 18.224], [0.274, 7.536, 19.268], [6.642, 3.845, 23.041], [2.545, 9.098, 23.464], [5.349, 9.096, 23.409], [3.981, 9.097, 21.934], [9.664, 3.474, 17.476], [9.233, 9.095, 21.945], [2.544, 2.095, 23.463], [5.104, 10.456, 15.008], [2.861, 3.845, 21.646], [9.163, 0.333, 17.92], [7.588, 9.166, 16.008], [1.372, 9.368, 19.133], [2.865, 7.346, 21.654], [4.517, 7.697, 17.522], [3.981, 2.097, 21.934], [6.644, 0.344, 23.041], [0.1, 2.096, 23.422], [9.232, 2.096, 21.946], [1.394, 3.844, 23.044], [5.413, 0.296, 19.306], [7.128, 6.93, 18.23], [8.114, 7.348, 21.649], [5.344, 5.596, 23.411], [1.394, 7.345, 23.045], [5.391, 7.344, 21.453], [0.143, 7.348, 21.46], [4.63, 5.592, 19.695], [2.864, 0.348, 21.647], [1.915, 7.104, 18.323], [4.165, 9.039, 19.803], [1.399, 0.345, 23.046], [1.511, 2.078, 19.835], [5.464, 7.457, 19.289], [1.689, 3.931, 18.033], [9.387, 2.162, 19.777], [4.202, 2.088, 19.873], [0.097, 5.599, 23.413], [4.48, 3.443, 17.782], [7.787, 5.598, 23.464], [3.978, 5.595, 21.936], [2.117, 4.868, 13.815], [5.348, 2.098, 23.408], [9.552, 7.483, 17.651], [9.814, 5.563, 19.526], [8.485, 5.615, 17.607], [6.683, 9.125, 19.479], [8.117, 0.345, 21.655], [0.143, 0.344, 21.465], [5.392, 0.344, 21.454], [8.083, 9.057, 18.006], [9.228, 5.598, 21.94], [4.657, 7.751, 14.809], [3.314, 5.486, 17.302], [6.787, 0.352, 15.562], [8.041, 5.388, 15.665], [0.095, 9.222, 12.681], [8.219, 9.019, 13.056], [3.988, 5.343, 13.035], [7.715, 0.668, 14.0], [2.639, 2.573, 15.972], [2.823, 0.643, 14.406], [10.053, 0.853, 11.416], [0.512, 4.222, 14.969], [8.706, 2.945, 14.299], [0.778, 2.741, 16.167], [6.738, 7.087, 13.859], [1.023, 7.929, 14.47], [7.314, 4.176, 18.429], [6.664, 0.33, 17.678], [3.838, 0.346, 17.963]]}, "run_times": ["melt and quench of 2 cells with the learned potential PET-MAD, 64 runs (163 atoms): 3,030 to 8,620 s each on 4 vCPUs (AMD EPYC, Intel Xeon).", "r²SCAN relaxation, 128 runs (163 atoms): 146 to 1,236 s each on 16 vCPUs (AMD EPYC, Intel Xeon).", "HSE06 single point, 4 runs (163 atoms): 432 to 804 s each on 16 vCPUs (AMD EPYC)."]}